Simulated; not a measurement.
{"material": "amorphous SiO₂/largely crystalline HfO₂ with an oxide layer of 75% Gd and 25% In", "family": "dipole layers between amorphous silica and largely crystalline hafnia", "design": {"dopant": "Gd", "codopant": "In", "share": 25}, "added_cations_1e14_per_cm2": {"Gd": 5.44, "In": 1.81}, "method": "Learned potentials made this structure. NEP89 quenched the two films, and PET-MAD relaxed them, and then, with every mass set to 25 u, melted the middle of the stack at 5000 K, held it at 3200 K for 4.5 ps, cooled it to 1400 K in 9 ps and then to 100 K, and relaxed it. r²SCAN in VASP at 420 eV (PAW, Γ point, dipole correction) then relaxed it for up to 12 steps, towards 0.12 eV/Å. Atoms tagged 0 stayed where the potentials put them, and those tagged 2 moved as one body. A threshold shift is the vacuum step of a blank, which is the same stack with a layer of HfO₂, less this stack's. The learned potential is poor for open 4f shells, so it melted Y in place of Gd, and only the DFT relaxation tells the two apart. There Gd is trivalent, with its 4f electrons held in the core, so their levels are left out of the gap. Our DFT code has no PAW file of Eu, Gd or Yb with 4f in the core, so VASP calculated these cells. The undoped ones are our DFT code's.", "check_against_measurements": "This method missed its check: for six elements, differences between mean shifts were 0.32 V off, where 0.25 was allowed and predicting no change gives 0.44. That supports a large change's direction, and not its size. The other quantities are unchecked. Measured with Gd alone, in other stacks: about −0.35 V from a cap of unknown dose, though +0.11 V without the gate's silicon overlayer (Caraveo-Frescas et al., Applied Physics Letters, 2012). No measured shift was compared for In.", "limits": "There is no silicon channel, gate metal or fixed charge, and the layer was put at the interface by hand. The potentials have no explicit long-range electrostatics. PET-MAD's energies favour large dipoles more than r²SCAN's do, so it probably exaggerates differences between layers. The slab's free faces can set its gap. The melt's height is fixed by an assumed volume for each oxide, which the added thickness mostly repeats.", "note": "This is one small glass. Its step scatters from glass to glass by 0.6 to 1.2 V, depending on the layer, so only the mean of many is a prediction. A state's shares are of its weight inside VASP's PAW spheres, and another division would give other shares.", "zero_of_the_shifts": "The blank only adds HfO₂ to HfO₂, which should shift nothing, yet its vacuum step lies 0.26 ± 0.05 V from that of the stack with no layer, for an unknown cause. So the zero of these shifts is unsure by about that much, and those from the blank were mostly more negative than the measured ones.", "threshold_shift_of_all_cells_V": {"mean": -0.324, "standard_error": 0.075, "cells": 127, "mean_from_the_stack_with_no_layer": -0.064}, "r2SCAN": {"vacuum_step_hafnia_less_silica_eV": -2.098, "slab_gap_eV": 3.398, "highest_filled_state_shares": {"O": 0.96, "Si": 0.0, "Hf": 0.01, "Gd": 0.03, "In": 0.0}, "lowest_empty_state_shares": {"O": 0.23, "Si": 0.0, "Hf": 0.77, "Gd": 0.0, "In": 0.0}, "threshold_shift_V": 0.716, "largest_force_left_eV_per_angstrom": 0.08, "dopants": {"Gd": {"effective_coordination_number": 5.05, "oxygen_bond_angstrom": 2.278, "share_of_its_oxygens_on_Si": 0.34, "share_of_its_oxygens_on_Hf": 0.66}, "In": {"effective_coordination_number": 4.33, "oxygen_bond_angstrom": 2.09, "share_of_its_oxygens_on_Si": 0.62, "share_of_its_oxygens_on_Hf": 0.25}}, "Si_O_Si_bridges": 40, "oxygens_on_one_Si": 16, "O_O_bonds": 0}, "structure_from_the_learned_potentials": {"cell_angstrom": [10.5, 10.5, 29.0], "elements": "O O O O O O O O Si O Si O O O Si O Si O O Si O Si O O Si Si Si O O O Si O O O Si O Si O O O Si O O O O O O O O Si Si Si Si O Si O O O O Si O O Si O Si O Si O O O Si Si Hf O O Hf Hf O O O O Hf O O O O O Hf O Hf O O O O Hf O O Hf O Hf O Hf O O O O O O Hf O O O O Hf Hf Hf O Hf O O Hf O O O Hf O Hf O O O Hf Hf O O Hf O Hf O O O Hf O Hf O Gd Gd Gd Gd In In O O O O O O O O O Gd Gd O O O", "tags": "00101010110110110010100000011110010101010110100010100010111100111010101121212222121221211112112121121212221122221211212211212212212211211112121111111111111111111111", "positions_angstrom": [[5.346, 7.885, 5.443], [6.791, 5.822, 5.844], [6.04, 5.581, 11.998], [0.037, 2.566, 6.659], [5.192, 4.152, 14.126], [3.437, 4.273, 8.078], [7.68, 3.744, 13.155], [1.665, 0.792, 5.691], [2.649, 9.386, 15.868], [8.474, 1.442, 10.251], [1.586, 2.216, 6.453], [7.342, 5.077, 9.899], [10.394, 8.132, 10.949], [2.336, 8.826, 7.189], [7.722, 0.277, 9.481], [1.685, 3.457, 9.813], [7.77, 0.373, 6.292], [4.191, 5.452, 5.819], [5.732, 2.829, 11.872], [1.474, 7.513, 7.666], [6.299, 0.152, 10.383], [8.383, 5.905, 6.113], [7.542, 0.557, 7.887], [5.347, 9.317, 7.639], [9.937, 8.491, 5.903], [5.214, 8.133, 8.754], [2.143, 9.734, 5.828], [1.086, 10.333, 12.916], [2.175, 7.929, 16.436], [4.313, 8.956, 9.905], [8.864, 8.604, 11.136], [5.153, 6.782, 7.839], [8.458, 3.424, 7.978], [1.978, 3.264, 15.03], [2.932, 2.97, 8.893], [0.461, 8.197, 14.123], [5.375, 6.476, 6.242], [8.549, 7.285, 16.555], [8.534, 5.994, 7.738], [2.206, 8.014, 11.939], [9.028, 3.075, 6.48], [2.98, 9.134, 14.225], [9.923, 4.792, 9.649], [8.937, 9.77, 5.992], [1.216, 5.738, 11.214], [9.098, 7.178, 5.366], [3.725, 9.862, 5.387], [1.899, 6.135, 6.886], [8.409, 9.305, 9.733], [8.52, 4.809, 8.848], [6.887, 6.342, 10.822], [2.922, 4.879, 6.647], [5.168, 9.394, 6.011], [10.449, 7.977, 7.357], [7.118, 8.008, 16.637], [0.84, 8.941, 5.124], [6.208, 7.474, 9.888], [5.379, 9.331, 12.536], [8.101, 7.194, 11.484], [0.609, 4.321, 10.658], [6.382, 10.398, 5.578], [2.355, 1.893, 7.839], [1.258, 7.293, 10.802], [4.178, 2.501, 9.771], [4.992, 9.903, 11.069], [8.192, 1.866, 5.783], [4.234, 2.284, 11.374], [2.261, 3.598, 5.855], [1.753, 7.366, 9.255], [8.988, 4.465, 5.628], [1.683, 8.85, 13.218], [6.132, 4.173, 12.839], [3.971, 2.409, 23.451], [4.212, 9.448, 16.398], [2.682, 4.162, 23.821], [3.981, 7.05, 17.19], [1.306, 4.161, 22.351], [0.184, 9.412, 22.055], [7.963, 5.904, 21.86], [7.958, 9.406, 21.86], [3.112, 2.938, 12.261], [3.968, 9.409, 23.452], [1.062, 9.494, 18.238], [5.437, 5.91, 22.053], [5.122, 7.659, 23.872], [5.99, 1.112, 17.34], [2.71, 9.41, 21.868], [3.978, 3.694, 15.661], [10.317, 4.909, 15.244], [0.879, 3.642, 16.698], [6.566, 8.773, 15.342], [7.928, 7.658, 23.812], [6.494, 0.279, 20.025], [4.182, 3.178, 19.691], [1.305, 7.662, 22.353], [9.207, 0.294, 19.002], [2.677, 0.66, 23.823], [5.304, 10.11, 18.492], [1.482, 7.598, 20.277], [3.974, 5.909, 23.449], [2.711, 3.047, 17.464], [6.557, 4.161, 22.346], [1.42, 0.686, 20.322], [10.368, 7.662, 23.876], [5.124, 4.16, 23.874], [2.68, 7.662, 23.824], [0.529, 2.336, 18.505], [1.773, 4.309, 20.224], [9.216, 9.409, 23.444], [2.713, 5.913, 21.868], [0.186, 2.412, 22.055], [5.432, 9.412, 22.056], [3.688, 5.968, 18.794], [9.218, 2.41, 23.445], [5.284, 10.086, 14.424], [0.049, 0.47, 17.406], [5.12, 0.661, 23.876], [2.402, 2.292, 19.404], [7.926, 0.662, 23.809], [10.366, 0.66, 23.873], [8.17, 9.168, 19.725], [3.633, 0.628, 19.06], [7.929, 4.163, 23.822], [9.319, 7.449, 19.466], [6.549, 0.661, 22.344], [7.96, 2.418, 21.861], [4.003, 5.019, 20.34], [0.189, 5.912, 22.06], [10.371, 4.159, 23.875], [7.818, 2.96, 18.32], [1.303, 0.661, 22.351], [9.218, 5.908, 23.447], [9.951, 2.293, 16.34], [9.303, 1.683, 13.827], [6.552, 7.661, 22.343], [6.742, 7.715, 20.26], [0.376, 5.988, 19.584], [3.995, 8.552, 18.851], [0.671, 5.531, 17.685], [2.712, 2.407, 21.869], [2.348, 9.407, 19.678], [5.434, 2.412, 22.055], [5.884, 2.774, 18.538], [5.477, 3.778, 16.995], [7.716, 1.5, 12.247], [0.084, 6.926, 15.969], [2.282, 1.581, 13.678], [9.232, 2.461, 19.822], [9.752, 10.112, 14.04], [9.744, 3.748, 13.7], [9.194, 10.275, 16.067], [0.09, 3.465, 11.91], [4.123, 1.261, 14.69], [6.798, 0.82, 14.233], [4.02, 0.656, 11.528], [1.601, 0.122, 15.917], [3.487, 5.553, 16.02], [7.125, 9.088, 17.937], [8.648, 9.699, 12.331], [7.852, 1.606, 15.962], [7.61, 5.925, 19.357], [9.409, 4.683, 19.846], [6.159, 4.458, 20.162], [6.007, 6.927, 17.207]]}, "structure_after_r2SCAN": {"cell_angstrom": [10.5, 10.5, 29.0], "elements": "O O O O O O O O Si O Si O O O Si O Si O O Si O Si O O Si Si Si O O O Si O O O Si O Si O O O Si O O O O O O O O Si Si Si Si O Si O O O O Si O O Si O Si O Si O O O Si Si Hf O O Hf Hf O O O O Hf O O O O O Hf O Hf O O O O Hf O O Hf O Hf O Hf O O O O O O Hf O O O O Hf Hf Hf O Hf O O Hf O O O Hf O Hf O O O Hf Hf O O Hf O Hf O O O Hf O Hf O Gd Gd Gd Gd In In O O O O O O O O O Gd Gd O O O", "tags": "00101010110110110010100000011110010101010110100010100010111100111010101121212222121221211112112121121212221122221211212211212212212211211112121111111111111111111111", "positions_angstrom": [[5.346, 7.885, 5.443], [6.791, 5.822, 5.844], [6.088, 5.582, 11.992], [0.037, 2.566, 6.659], [5.352, 4.06, 14.058], [3.437, 4.273, 8.078], [7.821, 3.742, 13.05], [1.665, 0.792, 5.691], [2.886, 9.259, 15.713], [8.66, 1.326, 10.17], [1.586, 2.216, 6.453], [7.303, 5.054, 9.856], [10.465, 8.081, 10.908], [2.336, 8.826, 7.189], [7.814, 0.21, 9.437], [1.686, 3.432, 9.801], [7.77, 0.373, 6.292], [4.191, 5.452, 5.819], [5.86, 2.842, 11.759], [1.474, 7.513, 7.666], [6.401, 0.146, 10.356], [8.383, 5.905, 6.113], [7.542, 0.557, 7.887], [5.347, 9.317, 7.639], [9.937, 8.491, 5.903], [5.214, 8.133, 8.754], [2.143, 9.734, 5.828], [1.164, 10.216, 12.753], [2.468, 7.759, 16.197], [4.342, 8.996, 9.894], [8.923, 8.528, 11.042], [5.153, 6.782, 7.839], [8.458, 3.424, 7.978], [2.136, 3.075, 14.89], [2.932, 2.97, 8.893], [0.625, 8.097, 14.03], [5.375, 6.476, 6.242], [8.68, 7.017, 16.413], [8.534, 5.994, 7.738], [2.325, 7.91, 11.846], [9.028, 3.075, 6.48], [3.136, 9.133, 14.052], [9.909, 4.786, 9.665], [8.937, 9.77, 5.992], [1.222, 5.674, 11.211], [9.098, 7.178, 5.366], [3.725, 9.862, 5.387], [1.899, 6.135, 6.886], [8.442, 9.205, 9.637], [8.52, 4.809, 8.848], [6.899, 6.326, 10.789], [2.922, 4.879, 6.647], [5.168, 9.394, 6.011], [10.449, 7.977, 7.357], [7.289, 7.826, 16.404], [0.84, 8.941, 5.124], [6.194, 7.473, 9.9], [5.479, 9.295, 12.473], [8.172, 7.121, 11.394], [0.603, 4.272, 10.643], [6.382, 10.398, 5.578], [2.355, 1.893, 7.839], [1.312, 7.215, 10.763], [4.217, 2.476, 9.707], [5.086, 9.91, 11.034], [8.192, 1.866, 5.783], [4.355, 2.312, 11.303], [2.261, 3.598, 5.855], [1.805, 7.305, 9.229], [8.988, 4.465, 5.628], [1.811, 8.766, 13.105], [6.264, 4.153, 12.77], [4.256, 2.151, 23.212], [4.446, 9.387, 16.203], [2.967, 3.904, 23.582], [4.146, 6.758, 16.963], [1.591, 3.903, 22.112], [0.469, 9.154, 21.815], [8.248, 5.647, 21.621], [8.243, 9.148, 21.621], [3.229, 2.963, 12.187], [4.253, 9.151, 23.212], [1.249, 9.211, 18.017], [5.722, 5.652, 21.814], [5.407, 7.402, 23.633], [6.17, 0.868, 17.191], [2.995, 9.152, 21.629], [4.174, 3.373, 15.503], [10.518, 4.774, 15.213], [1.138, 3.474, 16.567], [6.81, 8.686, 15.139], [8.213, 7.4, 23.573], [6.748, 0.032, 19.836], [4.425, 2.937, 19.495], [1.59, 7.404, 22.114], [9.427, 0.053, 18.782], [2.962, 0.402, 23.583], [5.513, 9.866, 18.315], [1.731, 7.355, 20.062], [4.259, 5.651, 23.21], [2.956, 2.795, 17.306], [6.842, 3.903, 22.107], [1.653, 0.422, 20.102], [10.654, 7.404, 23.637], [5.409, 3.902, 23.634], [2.965, 7.404, 23.585], [0.802, 2.087, 18.334], [1.994, 4.054, 20.02], [9.502, 9.151, 23.204], [2.999, 5.655, 21.628], [0.471, 2.154, 21.816], [5.718, 9.154, 21.817], [4.017, 5.742, 18.63], [9.503, 2.153, 23.205], [5.473, 10.034, 14.341], [0.297, 0.272, 17.224], [5.405, 0.403, 23.636], [2.658, 2.038, 19.22], [8.212, 0.404, 23.57], [10.652, 0.403, 23.634], [8.414, 8.926, 19.495], [3.864, 0.375, 18.901], [8.214, 3.905, 23.582], [9.567, 7.232, 19.227], [6.835, 0.404, 22.104], [8.245, 2.161, 21.621], [4.3, 4.766, 20.141], [0.474, 5.655, 21.821], [10.656, 3.901, 23.636], [8.029, 2.692, 18.064], [1.588, 0.403, 22.112], [9.503, 5.651, 23.207], [10.206, 2.132, 16.214], [9.424, 1.59, 13.768], [6.837, 7.403, 22.104], [7.0, 7.462, 20.03], [0.601, 5.749, 19.422], [4.176, 8.324, 18.578], [1.004, 5.377, 17.555], [2.997, 2.15, 21.63], [2.554, 9.156, 19.438], [5.719, 2.154, 21.816], [6.096, 2.537, 18.351], [5.709, 3.519, 16.801], [7.859, 1.51, 12.141], [0.295, 6.819, 15.892], [2.436, 1.44, 13.489], [9.461, 2.231, 19.6], [9.849, 9.991, 13.888], [9.87, 3.647, 13.686], [9.409, 10.093, 15.932], [0.104, 3.357, 11.854], [4.305, 1.272, 14.624], [6.936, 0.774, 14.132], [4.146, 0.682, 11.53], [1.828, -0.021, 15.814], [3.586, 5.239, 15.922], [7.316, 8.837, 17.75], [8.692, 9.624, 12.228], [8.07, 1.473, 15.89], [7.823, 5.716, 18.938], [9.607, 4.47, 19.526], [6.431, 4.21, 19.919], [6.143, 6.739, 16.88]]}, "run_times": ["melt and quench of 2 cells with the learned potential PET-MAD, 64 runs (164 atoms): 2,525 to 8,018 s each on 4 vCPUs (AMD EPYC, Intel Xeon).", "r²SCAN relaxation in VASP, 128 runs (164 atoms): 1,011 to 12,956 s each on 16 vCPUs (AMD EPYC, Intel Xeon).", "HSE06 single point in VASP, 4 runs (164 atoms): 1,352 to 2,880 s each on 16 vCPUs (AMD EPYC)."]}